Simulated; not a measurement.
{"formula": "Ti3SnO", "space_group": "Cmcm", "property": "plasma frequency and Fermi velocity", "method": {"name": "r²SCAN", "program": "The DFT code and BoltzTraP2 26.3.1", "known_error": "In our tests on 28 metals, its plasma frequencies missed the measured ones by 13% in the median and were mostly too high, most of all in the magnets Fe and FeSn, at 1.7 and 2.6 times the measured."}, "notes": ["BoltzTraP2 interpolated the bands from 1656 irreducible k-points. The sums over the Fermi surface are at 300 K, without spin–orbit coupling. The plasma frequency is Drude's, unscreened. All electrons are taken to have one mean free path λ, which isn't calculated. Correlations that make electrons heavier are left out."], "structure": {"cell": {"a": 3.129, "b": 11.186, "c": 8.466}, "sites": [["Ti", "4c", 0, 0.0285, 0.25], ["Ti", "8f", 0, 0.379, 0.0362], ["Sn", "4c", 0, 0.7432, 0.25], ["O", "4a", 0, 0, 0]], "relaxed_in": "r²SCAN", "starting_structure": "a calculated one from the Open Quantum Materials Database"}, "values": {"plasma_frequency_eV": 3.22, "rms_fermi_velocity_1e5_m_per_s": 2.9, "resistivity_times_mean_free_path_1e-16_ohm_m2": 14.5, "lowest_plasma_frequency_eV": 2.47, "highest_plasma_frequency_eV": 3.8, "resistivity_times_mean_free_path_along_best_axis_1e-16_ohm_m2": 10.9, "resistivity_times_mean_free_path_along_worst_axis_1e-16_ohm_m2": 24.8}, "ground_state": {"method": "r²SCAN", "program": "dft", "energy_above_hull_meV_per_atom": 59, "magnetic_order": "none"}, "notes_on_the_results": {"notes": ["The plasma frequency is 3.80 eV along a, 3.26 along c and 2.47 along b, with a root mean square of 3.22.", "The resistivity times λ is 10.9 × 10⁻¹⁶ Ω m² along a, 13.4 along c and 24.8 along b, with a harmonic mean of 14.5."]}, "run_times": {"this_property": ["r²SCAN single point with band energies, 7 runs (10 atoms, 320 k-points): from 9 s (bands at 114 k-points) to 33 s (bands at 1,656 k-points) on 16 vCPUs (AMD EPYC), summing to 1.7 min.", "BoltzTraP2, band interpolation and Boltzmann transport, 4 runs (10 atoms, 9 bands): from 3 s (114 irreducible k-points) to 15 s (1,656 irreducible k-points) on 4 vCPUs (Intel Xeon), summing to 26 s.", "Together these used 29 vCPU-minutes."]}}